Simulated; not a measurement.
{"formula": "PbIn2UBr8", "space_group": "P-1", "property": "band gap", "method": {"name": "HSE06, without phonons or spin–orbit coupling", "program": "dft", "known_error": "We have no test on such magnets, and in our tests on four magnetic dioxides of actinides HSE06 missed the measured gap by 0.3 eV on average."}, "notes": ["The least direct gap is taken within one spin.", "Spin–orbit coupling, which is left out, may narrow this gap.", "In our tests on 186 insulators with lead, it took 0.3 eV off the gap in the median, and up to 1.4.", "Coordinates of k are in the reciprocal axes of the conventional cell.", "The remaining notes are on the crystal's structure and ground state.", "The ground state's moments on uranium are the spins alone, without the orbital moments that spin–orbit coupling brings. The real moments on uranium, and their order, may be quite different, or they may vanish.", "An order of f orbitals can distort a crystal far more here than it really does.", "r²SCAN+U can choose the wrong magnetic order, or give one to a crystal that really has none."], "caution": "The crystal's structure or ground state is in some doubt; see the notes after the results.", "values": {"band_gap_eV": 2.06, "gap_type": "between opposite spins", "valence_top_at": "zone-boundary point k = (0.5, 0, 0.5)", "conduction_bottom_at": "zone-boundary point k = (0.5, 0.5, 0)", "least_direct_gap_eV": 2.13, "least_direct_gap_at": "zone-boundary point k = (0.5, 0, 0.5)", "band_gap_with_spin_orbit_eV": null, "sizes_of_the_largest_moments_within_atomic_spheres_μB": {"U": 1.94}}, "structure": {"cell": {"a": 7.279, "b": 7.974, "c": 8.861, "alpha": 75.4, "beta": 73.37, "gamma": 74.83}, "sites": [["Pb", "1a", 0, 0, 0], ["In", "2i", 0.4393, 0.38, 0.2684], ["U", "1b", 0, 0, 0.5], ["Br", "2i", 0.17, 0.6484, 0.5546], ["Br", "2i", 0.2224, 0.6262, 0.0245], ["Br", "2i", 0.2519, 0.0713, 0.6562], ["Br", "2i", 0.2597, 0.062, 0.1916]], "relaxed_in": "r²SCAN+U (U = 1 eV on uranium)", "starting_structure": "a calculated one from the Alexandria database"}, "ground_state": {"method": "r²SCAN+U", "program": "dft", "energy_above_hull_meV_per_atom": 61, "band_gap_eV": 1.16, "band_gap_with_spin_orbit_eV": 1.07, "magnetic_order": "ferromagnetic", "kind_of_order_is_decided_in_this_method": false}, "notes_on_the_results": {"notes": ["The valence top is in the minority spin, and the conduction bottom in the other.", "HSE06 with spin–orbit coupling isn't set up here for magnets. The change that the coupling makes in r²SCAN+U would leave a gap of 1.97 eV, but what it does to this partly filled shell there needn't hold in HSE06.", "The remaining notes are on the crystal's structure and ground state.", "The crystal's relaxation moved far from the starting structure.", "The crystal's relaxation began in space group P2/m with 12 atoms in the primitive cell, and didn't keep that symmetry.", "The magnetic order is undecided, since the lowest states are too close to rank with confidence. The spins lie 7.3 Å or more apart and hardly couple, so they would be paramagnetic at all but the lowest temperatures."]}, "run_times": {"this_property": ["HSE06 single point with band energies, 2 runs (12 atoms, 18 k-points, bands at 6 k-points, spin-polarised): 15 to 44 min each on 16 vCPUs (Intel Xeon).", "PBEsol+U single point, 2 runs (12 atoms, 8 k-points, spin-polarised): 32 s to 4.0 min each on 4 vCPUs (Intel Xeon).", "PBEsol+U search for the lowest filling of the orbitals (12 atoms, 8 k-points, spin-polarised, light settings): 5.1 min on 4 vCPUs (Intel Xeon).", "Together these used 16 vCPU-hours."]}}